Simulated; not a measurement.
{"formula": "Mg2Pd3As2", "space_group": "C2/m", "property": "relaxed structure and formation energy", "method": {"name": "r²SCAN", "program": "dft", "known_error": "On compounds other than oxides and halides in our tests, it missed measured formation enthalpies by 0.06 eV per atom and volumes by 1.6% on average. Its competing phases and elements may have used any of our builds. Put on one zero, their energies agreed within 0.13 meV per atom in nine of ten, but about one magnetic run in fifty ended in another state."}, "notes": ["A learned potential took the relaxation's first steps, and DFT finished it. No distortion of lower symmetry was looked for, except any that an order of spins or orbitals brings, so the crystal may be unstable against one.", "The hull is built from a list of measured and predicted phases of these elements, in the same method. Most of those were relaxed by a learned potential and then loosely by DFT, which in a few left the potential's cell as it was.", "In our tests the cohesive energies of 22 transition metals missed by 0.4 eV per atom on average, and a compound carries its elements' errors in proportion.", "The states at the Fermi level are averaged over about 0.1 eV.", "A label such as Pd1 counts that element's sites, in the structure's order.", "The formation energy is relative to hcp Mg, fcc Pd (ferromagnetic in r²SCAN, unlike the real metal; the moments lower that metal by about 10 meV per Pd atom) and black As (not its usual form).", "Our list of phases has no other structure of this formula, so none was compared."], "structure": {"cell": {"a": 10.306, "b": 3.747, "c": 6.651, "beta": 112.51}, "sites": [["Mg", "4i", 0.403, 0, 0.2556], ["Pd", "2a", 0, 0, 0], ["Pd", "4i", 0.1269, 0, 0.4525], ["As", "4i", 0.331, 0, 0.8036]], "relaxed_in": "r²SCAN", "before_relaxation": {"source": "a calculated one from the Alexandria database", "space_group": "C2/m", "cell": {"a": 10.512, "b": 3.702, "c": 6.714, "beta": 111.89}, "sites": [["Mg", "4i", 0.4072, 0, 0.258], ["Pd", "2a", 0, 0, 0], ["Pd", "4i", 0.1271, 0, 0.4507], ["As", "4i", 0.3276, 0, 0.8047]]}}, "values": {"formation_energy_eV_per_atom": -0.556, "energy_above_hull_meV_per_atom": 55, "cohesive_energy_eV_per_atom": 3.62, "band_gap_eV": 0.0, "states_at_fermi_level_per_eV_per_atom": 0.35, "unenhanced_sommerfeld_coefficient_mJ_per_K2_per_mol_of_atoms": 0.83, "density_g_per_cm3": 7.25, "volume_Å3_per_atom": 16.95, "magnetic_order": "none", "dimensions_of_bonding": 3, "is_polar": false, "nearest_neighbours_Å": {"Pd–As": 2.47, "Mg–Pd": 2.8}, "neighbours": {"Mg": "6 Pd (2 at 2.80, 2 at 2.87 and 2 at 2.95 Å), 4 As (1 at 2.81, 1 at 2.91 and 2 at 2.96 Å) and 1 Mg at 3.10 Å", "Pd1": "4 As at 2.55 Å, 2 Pd at 2.78 Å and 4 Mg at 2.95 Å", "Pd2": "3 As (1 at 2.47 and 2 at 2.68 Å), 4 Pd (1 at 2.78, 1 at 2.92 and 2 at 3.02 Å) and 4 Mg (2 at 2.80 and 2 at 2.87 Å)", "As": "5 Pd (1 at 2.47, 2 at 2.55 and 2 at 2.68 Å) and 4 Mg (1 at 2.81, 1 at 2.91 and 2 at 2.96 Å)"}, "lowest_mixture_of_other_formulas": [{"formula": "MgPdAs", "space_group": "I4/mmm", "share_of_atoms": 0.612, "formation_energy_eV_per_atom": -0.636, "structure_is_from": "our own calculations"}, {"formula": "Mg2Pd5As", "space_group": "Pbam", "share_of_atoms": 0.327, "formation_energy_eV_per_atom": -0.615, "structure_is_from": "Alexandria"}, {"formula": "PdAs2", "space_group": "Pa-3", "share_of_atoms": 0.061, "formation_energy_eV_per_atom": -0.345, "structure_is_from": "the Materials Project"}], "energy_above_that_mixture_meV_per_atom": 55}, "notes_on_the_results": {"notes": ["Through its 4 As, Mg shares edges with 3 Mg and 4 Pd, and corners with 6 Mg (Mg–As–Mg 79 to 138°) and 12 Pd. Through its 4 As, Pd1 shares edges with 6 Mg and 4 Pd, and corners with 4 Mg and 8 Pd (Pd–As–Pd 126 to 131°). Through its 3 As, Pd2 shares edges with 1 Mg and 3 Pd, and corners with 10 Mg and 6 Pd (Pd–As–Pd 89 to 131°).", "No lower state came from starting with parallel spins."]}, "run_times": {"relaxation_and_ground_state": ["The learned potential PET-MAD, first guess at the structure, which DFT may not use (7 atoms): 12 s on 4 vCPUs (AMD EPYC).", "r²SCAN single point, 4 runs (7 atoms): from 11 s (288 k-points, light settings) to 18 s (288 k-points, spin-polarised, light settings) on 4 vCPUs (AMD EPYC), summing to 61 s.", "r²SCAN single point (7 atoms, 800 k-points): 12 s on 16 vCPUs (AMD EPYC).", "r²SCAN relaxation (7 atoms, 384 k-points, 7 steps): 10 s on 16 vCPUs (AMD EPYC).", "r²SCAN single point with band energies (7 atoms, 450 k-points, bands at 488 k-points): 11 s on 16 vCPUs (AMD EPYC).", "Together these used 14 vCPU-minutes."]}}